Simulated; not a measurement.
{"formula": "Cu3Ag", "space_group": "R-3m", "property": "Bader charges", "method": {"name": "r²SCAN, with Bader's analysis of the density", "program": "our DFT code", "known_error": "In our tests on over 100 crystals, our DFT code's and VASP's mean charges of an element differed by 0.01 e in the median, and by about 0.3 e at most, in perchlorates, where our DFT code's match a calculation with all the electrons."}, "notes": ["A Bader charge is not an oxidation state: in a salt it's usually smaller, and in an alloy it also counts how the atoms share the space.", "Our own script averages the atoms' charges, and gives any maximum of the density on a bond between two like atoms of a non-metal or metalloid to those atoms.", "Electrons between the atoms, as in an electride, count as an atom's unless the density has a maximum there."], "caution": "The crystal's structure or ground state is in some doubt; see the notes after the results.", "values": {"mean_charges_e": {"Cu": 0.02, "Ag": -0.07}, "mean_basin_volumes_Å3": {"Cu": 12.4, "Ag": 15.2}}, "structure": {"cell": {"a": 2.669, "c": 25.432}, "sites": [["Cu", "3a", 0, 0, 0], ["Cu", "6c", 0, 0, 0.2557], ["Ag", "3b", 0, 0, 0.5]], "relaxed_in": "r²SCAN", "starting_structure": "a calculated one from the Open Quantum Materials Database"}, "ground_state": {"method": "r²SCAN", "program": "our DFT code", "energy_above_hull_meV_per_atom": 114, "magnetic_order": "none"}, "notes_on_the_results": {"notes": ["The remaining notes are on the crystal's structure and ground state.", "Another structure of this formula, one from OQMD in space group P4/nmm, lies 57 meV per atom below the crystal."]}, "run_times": {"this_property": ["Our DFT code, r²SCAN single point with Bader charges (4 atoms, 4,563 k-points): 72 s on 4 vCPUs (Intel Xeon)."]}}